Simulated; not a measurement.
{"formula": "InAs", "space_group": "F-43m", "property": "point defect", "of": {"defect": "As on In's site"}, "method": {"name": "DD-RSH-CAM supercell at one k-point, with the atoms relaxed from where r²SCAN+rVV10 left them after a search in PBEsol, and corrected for its size, with r²SCAN+rVV10's changes of energy in a larger supercell of 128 atoms", "program": "VASP 6.6.1, with our DFT code for the band gap and the permittivities, our DFT code for the step to the valence-band top, and pydefect 0.10.1 for the correction", "known_error": "This sort of defect wasn't checked systematically, but donors' levels deeper than 0.1 eV were 0.4 eV from measured ones on average, and anion vacancies' 0.2 eV; those tests had no larger supercell and no relaxation in the hybrid. Any check of this hybrid's levels against measurement, here or in the notes, used r²SCAN's step from the supercell's highest filled level to the valence-band top. None was repeated with the hybrid's own step, which is used here. That step is calculated in our DFT code, and is taken to be the same in VASP."}, "notes": ["Those differ slightly, which adds to the error of any difference between the runs, and can by itself fail a check.", "Charges from +2 to −2 were calculated, in a supercell of 54 atoms whose images lie 12.9 Å apart. There, at one mean-value k-point, away from Γ, VASP relaxed 16 defect structures with PBEsol, and then, with r²SCAN+rVV10, the best at each charge that the defect held. A relaxation stops, often at its first step in the second functional, once it is predicted to gain under 4 meV more in the first or 8 meV in the second, and that gain is counted. One that runs out of steps may have up to 50 meV left. The size correction (after Kumagai and Oba) uses a static permittivity of 14.9, from our DFT code's perturbation theory with r²SCAN. That functional gives this crystal a direct gap of only 0.15 eV, so the permittivity is a rough one, from a coarse k-mesh that avoids the points of high symmetry.", "Only the nearest neighbours are listed, so longer bonds may be left out."], "caution": "Some of these results are doubtful; see the notes after them.", "structure": {"cell": {"a": 6.082}, "sites": [["In", "4a", 0, 0, 0], ["As", "4c", 0.25, 0.25, 0.25]], "relaxed_in": "r²SCAN+rVV10", "starting_structure": "a measured one from the Crystallography Open Database"}, "values": {"host_band_gap_eV": 0.47, "stable_charges": [2, 1, 0], "further_charges_may_be_stable": true, "transition_levels": [{"charges": "+2/+1", "above_valence_band_eV": 0.32, "below_conduction_band_eV": 0.15}, {"charges": "+1/0", "above_valence_band_eV": null, "below_conduction_band_eV": null}], "capture_of_a_carrier": {"charge_before": 1, "captures": "hole", "zero_phonon_line_eV": 0.32, "relaxation_energy_eV": 0.22, "mean_phonon_energy_meV": 21, "huang_rhys_factor": 10.8, "classical_barrier_to_nonradiative_capture_eV": 0.01, "emission_peak_if_radiative_eV": null, "emission_width_at_300_K_eV": null}}, "ground_state": {"method": "r²SCAN+rVV10", "program": "our DFT code", "energy_above_hull_meV_per_atom": 0, "magnetic_order": "none"}, "notes_on_the_results": {"notes": ["VASP then relaxed the perfect cell and five of the defect's structures in DD-RSH-CAM, on the same lattice but without dispersion forces. The perfect cell's atoms hardly moved. The valence-band top is the perfect cell's highest level, moved by DD-RSH-CAM's own step from its k-point to the true top, and the gap of 0.5 eV is DD-RSH-CAM's by our DFT code. The step from the perfect cell's highest filled level to the valence-band top is 0.14 eV, by two DD-RSH-CAM runs in our DFT code on r²SCAN+rVV10's structures: the perfect supercell at its one k-point, and the crystal's own cell on a k-mesh. Having only one k-point shifts that level, usually downwards through the exact exchange, and counting the step from it cancels that error. DD-RSH-CAM's share of exact exchange falls from 100% at short range to 7% at long range, which is the inverse of the crystal's electronic permittivity, and is half way between at 0.4 Å.", "With r²SCAN+rVV10, VASP also relaxed the states that are stable or nearly so in a larger supercell, of 128 atoms whose images lie 17.2 Å apart, and corrected them likewise. That changed their energies by −0.09 eV at +2, +0.02 eV at +1 and +0.12 eV at 0. DD-RSH-CAM wasn't run in that cell, and its energies at those charges are given the same changes. A still larger cell might move a level by up to as much again, either way.", "As the Fermi level rises through the gap, the defect's charge goes from +2 to +1, then 0. (+2/+1) lies 0.32 eV above the valence-band top and 0.15 eV below the conduction-band bottom. (+1/0) isn't settled: at a charge of 0, a further electron may well be held like the one before it, but this method can't show by how much. It isn't known whether the defect can turn negative.", "Counting from the valence-band top, the study from r²SCAN+rVV10's energies, in HSE06's gap of 0.4 eV, has (+2/+1) at 0.16 eV; (+1/0) not settled. That puts (+2/+1) 0.27 eV below HSE06's conduction-band bottom.", "At a charge of +2, it has 4 As at 2.49 Å, where In had 4 As at 2.63 Å. At a charge of +1, with one unpaired electron and 73% of the atoms' spin on five As, it has 4 As at 2.53 to 2.58 Å, where In had 4 As at 2.63 Å.", "The defect's own relaxation in DD-RSH-CAM gained 0.01 eV at +2, 0.00 eV at +1, 0.01 eV at 0, 0.02 eV at −1 and 0.02 eV at −2.", "At a charge of +1 the defect can capture a hole from the valence-band top, which frees 0.32 eV. The atoms then move, and give 0.22 eV to phonons, so the emission peaks at 0.10 eV. Of that relaxation, 0.03 eV is the correction for the cell's size, mostly for the ions' polarisation beyond it. The motion and its forces are only those within the cell. By the forces that set off that motion, the phonons' mean energy is 21 meV, and so the Huang–Rhys factor is 11. That makes the band 0.16 eV wide at half its height in the cold, and 0.26 eV at 300 K. The two states' parabolas cross 0.01 eV up, which is the classical barrier to capture without light. Any error in DD-RSH-CAM's gap passes into these energies. Stiff modes rule the phonons' mean energy, so the Huang–Rhys factor is a lower bound. By these energies so much of what the capture frees goes to phonons that it would hardly give light, so its peak and width are only for information. This hybrid's light wasn't checked against measurement.", "Not every starting structure settled in the search for a distortion that traps an electron at a charge of +2, so a lower state at a charge of +1 may have been missed.", "These further numbers aren't settled. By DD-RSH-CAM's own states, at +2, +1, 0, −1 and −2, (+1/0) lies 0.16 eV inside the conduction band.", "The remaining notes are on the crystal's structure and ground state.", "In r²SCAN+rVV10, a gap as narrow as this crystal's is often half the real one, or less."]}, "run_times": {"this_property": ["Our DFT code, r²SCAN DFPT permittivity and Born charges with their ground state (2 atoms, 9×9×9 k-mesh, 14×14×14 k-mesh for the density and further k-points of its own for the field's response): 18 s on 4 vCPUs (Intel Xeon).", "Our DFT code, RPA@r²SCAN dielectric matrix at one q-point with its ground state (2 atoms, 2×2×2 k-mesh, 505 empty bands, 150 eV screening cutoff): 3 s on 4 vCPUs (Intel Xeon).", "Our DFT code, DD-RSH-CAM single point (2 atoms, 7×7×7 k-mesh): 9 s on 16 vCPUs (Intel Xeon).", "Our DFT code, DD-RSH-CAM's screened stand-in single point with band energies, 2 runs (2 atoms, 7×7×7 k-mesh): 13 s (bands at 1 k-point) and 17 s (bands at 2 k-points) on 16 vCPUs (Intel Xeon).", "Our DFT code, r²SCAN single point, 2 runs (2 atoms): 2 s (6×6×6 k-mesh) and 6 s (9×9×9 k-mesh) on 4 vCPUs (AMD EPYC 9R45).", "Our DFT code, r²SCAN single point with band energies, 4 runs (2 atoms, 7×7×7 k-mesh): from 3 s (bands at 2 k-points) to 5 s (bands at 4 k-points) on 4 vCPUs, summing to 16 s.", "Our DFT code, HSE06 single point with band energies, 2 runs (2 atoms, 7×7×7 k-mesh): 5 s (bands at 1 k-point) and 17 s (bands at 2 k-points) on 16 vCPUs (AMD EPYC).", "Our DFT code, r²SCAN DFPT permittivity and Born charges with their ground state (2 atoms, 5×5×5 k-mesh): 16 s on 4 vCPUs (Intel Xeon Platinum 8488C).", "Our DFT code, r²SCAN DFPT Γ-point phonons with their ground state (2 atoms, 5×5×5 k-mesh): 31 s on 4 vCPUs (Intel Xeon Platinum 8259CL).", "pydefect, finite-size charge corrections, 29 runs: 2 to 3 s each on 4 vCPUs, summing to 65 s.", "Our DFT code, DD-RSH-CAM single point of the perfect supercell for the step to the valence-band top (54 atoms, 1 k-point): 84 s on 16 vCPUs (Intel Xeon).", "Our DFT code, DD-RSH-CAM single point with band edges for the step to the valence-band top (2 atoms, 392 k-points): 31 s on 16 vCPUs (Intel Xeon).", "Its runs, timed or not, include those on the perfect crystal, and the semilocal search for the defect's structures."]}}